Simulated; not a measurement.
{"property": "adsorption energy", "adsorbate": "B2H6", "adsorbate_name": "diborane", "adsorbate_formula": "H6B2", "surface": "TiN(111), with a full layer of NH in the places of the next N", "series": ["Adsorption of B2H6 on NHx-ended nitrides, changing the nitride", "Adsorption of B2H6 on TiN(111), changing how the surface is ended"], "definition": "The energy of the slab with one adsorbate, less those of the relaxed clean slab and the free adsorbate, so that a negative one means binding. It has no zero-point, thermal or spin–orbit term.", "method": "Plane-wave PAW DFT, with a dipole correction and Gaussian smearing of 0.2 eV, extrapolated to none. r²SCAN+rVV10 relaxed the slabs at a cutoff of 570 eV with a shifted 2×2 mesh, and their energies are single points with a shifted 3×3 mesh. rev-vdW-DF2 and vdW-DF2 each relaxed the lowest structure and its references again, with no search of its own (so a looser form may be lower in it) and with the slab scaled to its own lattice, at 510 eV (570 for vdW-DF2). The free adsorbate is in a box, at Γ with 0.01 eV of smearing. The DFT code's cutoffs are the middle of a smooth edge, and its single points have its search for lower electronic states. The slab's runs have no spin.", "slab": "The slab was cut from the bulk crystal, with 7 atomic layers, of which 4 are Ti. The lowest 3 are held at the bulk's places. A held layer of O covers its back. Its cell has 48 Ti, 48 N, 12 H and 12 O, and one adsorbate on one side, which is 1.08 per nm².", "search": "The learned potential PET-MAD with D3 and another learned potential proposed poses from 240 starts and 48 further moves. DFT took a few steps in 10 trials, and went on to relax 4. The search was for the whole molecule, and didn't look for its reactions, whose products may lie much lower. Starts were put in contact, so a barrier may lie between the gas and a structure here.", "known_errors": "This sort of face wasn't checked against measurements. On others r²SCAN+rVV10 mostly bound small adsorbates too strongly, with mean errors of 23% for atoms, radicals and CO on bare metals, 31% for other molecules there and 41% on bare conducting compounds. Against the RPA on its own structures, on Cu, Ru, Mo and TiN, r²SCAN+rVV10 bound molecules more strongly by 0.42 eV on average (44%, in 38 cases), and atoms and radicals by 0.45 eV (12%, in 17). rev-vdW-DF2 did so by 21% and 13%. In 70 random cases, two searches that were at least as thorough as this one differed by over 0.05 eV in five (by up to 1.2 eV, or about 50%), and in a sixth only one of them found a minimum with the molecule whole. So a lower structure is missed in a few per cent or more. In 25 cases, 1.3 to 2 times the area moved the energy by 0.02 eV on average (1%), and 0.19 at most. On ten metallic faces two more held layers moved CO's and O's energies by 0.06 eV on average (2%), and by 0.13 at most.", "notes": ["The full, ordered layer is an idealised ending."], "adsorption_energy_eV": {"r²SCAN+rVV10": -0.3, "rev-vdW-DF2": -0.28, "vdW-DF2": -0.27}, "agreement": "The 3 functionals agree on the sign. They span 0.03 eV, or 10% of r²SCAN+rVV10's value.", "in_r²SCAN+rVV10": {"geometry": {"about": "A bond here is a distance within 0.4 Å of the sum of two covalent radii, or 0.3 Å with H.", "binding": "No atom of it is within bonding distance of the surface, and it has no ordinary hydrogen bond.", "pair_that_comes_nearest_to_a_bond_ang": {"adsorbate H to surface Ti": 3.23}, "height_of_its_lowest_B_over_the_outermost_N_ang": 3.15, "its_most_changed_bonds_free_and_adsorbed_ang": {"B–H": [[1.313, 1.317], [1.313, 1.316], [1.188, 1.191], [1.188, 1.191]]}, "largest_move_in_the_slab_but_for_H_ang": {"Ti": 0.03}, "shortest_distance_to_its_periodic_images_ang": 6.8}, "parts_of_the_energy_eV": {"straining_the_slab": 0.03, "straining_the_adsorbate": 0.0, "joining_the_two_in_those_shapes": -0.33}, "rVV10's_term_within_the_whole_eV": -0.2, "bader_charges_e": {"net_on_the_adsorbate's_atoms": -0.03}, "dipole_of_the_free_adsorbate_debye": 0.0, "work_function_clean_and_covered_eV": [2.49, 2.63], "d_band_centre_of_the_clean_site_from_the_fermi_level_eV": {"Ti": 1.08}, "structure": {"about": "In Å, from the slab's nearest atom, with z along the outward normal.", "cell_ang": [[10.347, 0.0, 0.0], [-5.174, 8.961, 0.0], [0.0, 0.0, 31.0]], "adsorbate": ["B -0.06 -1.80 2.15", "H -0.97 -1.05 2.00", "H 0.82 -1.62 1.19", "H -0.24 -2.97 2.29", "B 1.57 -1.18 2.18", "H 2.48 -1.92 2.33", "H 0.69 -1.38 3.14", "H 1.73 -0.01 2.04"], "nearest_atoms_of_the_slab": ["H 0.00 0.00 0.00", "H 0.00 -3.24 0.00", "H 2.78 -1.62 0.01", "H -2.52 -1.61 0.01", "H 2.64 1.37 0.00", "N 0.06 -3.09 -1.00", "N 0.06 -0.10 -1.01", "N 2.65 -1.60 -1.00", "Ti 0.93 -1.59 -2.04", "N -2.53 -1.60 -1.01", "N 2.65 1.39 -1.01", "H -2.53 1.38 0.01", "H 2.64 -4.59 0.01", "H -2.53 -4.59 0.01", "H 5.23 -3.11 0.01", "H 0.06 -6.09 0.01"]}}, "as_the_other_functionals_relaxed_it": {"rev-vdW-DF2": {"lattice_longer_by_percent": 0.1, "distance_from_its_H_to_Ti_ang": 3.29}, "vdW-DF2": {"lattice_longer_by_percent": 2.5, "distance_from_its_H_to_Ti_ang": 3.48}}, "orbital_levels_from_the_vacuum_eV": {"about": "An empty level within 1.2 eV of the vacuum is left out.", "r²SCAN+rVV10": {"free_adsorbate": {"highest_filled": -8.14, "lowest_empty": -1.6}}}, "runs_below": "They are those on the slab with its adsorbate, and any that ran out of memory. The references' had like inputs, and are left out with their warnings. The first steps were stopped after six on purpose, which the DFT code can call a failure.", "run_times": ["relaxations with a learned potential, and not DFT (128 atoms): 22 s on one shared H100.", "search for poses with the learned potential PET-MAD-S 1.6.0 and D3 (128 atoms): 1,734 s on 16 vCPUs (AMD EPYC).", "r²SCAN+rVV10 first steps from several poses in the DFT code, 3 runs (128 atoms): 1,185 to 2,436 s each on 8 vCPUs (AMD EPYC, Intel Xeon).", "r²SCAN+rVV10 relaxation, 4 runs (128 atoms): 136 to 1,089 s each on 8 vCPUs (AMD EPYC, Intel Xeon).", "run in the DFT code that needed more memory, 2 runs: 398 to 733 s each on 8 vCPUs (AMD EPYC).", "r²SCAN+rVV10 single point (128 atoms): 453 s on 16 vCPUs (AMD EPYC).", "r²SCAN+rVV10 single point, 3 runs (128 atoms): 526 to 658 s each on 8 vCPUs (AMD EPYC).", "rev-vdW-DF2 relaxation (128 atoms): 385 s on 8 vCPUs (AMD EPYC).", "rev-vdW-DF2 single point (128 atoms): 136 s on 8 vCPUs (AMD EPYC).", "vdW-DF2 relaxation (128 atoms): 649 s on 8 vCPUs (AMD EPYC).", "vdW-DF2 single point (128 atoms): 218 s on 8 vCPUs (AMD EPYC)."]}